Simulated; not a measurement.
{"formula": "CrMn2GaC", "space_group": "P4/mmm", "property": "magnetic moments under pressure", "method": {"name": "r²SCAN, from cells of slightly less and more volume with the shape and atoms relaxed, at 0 K", "program": "dft", "known_error": "In our tests of r²SCAN on three strongly magnetic metals, the net moment's fall with pressure was within 12% of the measured one in two of them, but three times too small in YFe₂, and in 29 crystals whose d ln m/d ln V was 1 or more, another meta-GGA found no magnetic order in half, and typically differed by a factor of two in the rest."}, "notes": ["r²SCAN can give V, Cr or Mn moments that are too large, or that the real metal lacks, and may then make it far too soft. In one test, on ten metals in which a third or more of the atoms were of those elements and had at least 1 μB, three bulk moduli were 24 to 43% below the measured ones, and the rest within 18%.", "The remaining notes are on the crystal's structure and ground state.", "r²SCAN puts the magnetic metals Cr, Fe and Co too low in energy beside many of their compounds, so one that has been made can seem unstable, most of all where that element is among its competing phases.", "r²SCAN can give a metal moments that are too large, or that the real one lacks, and can choose the wrong order."], "caution": "The crystal's structure or ground state is in some doubt; see the notes after the results.", "values": {"log_moment_slope_with_log_volume": 0.92, "hydrostatic_bulk_modulus_GPa": 144}, "structure": {"cell": {"a": 3.961, "c": 3.872}, "sites": [["Cr", "1a", 0, 0, 0], ["Mn", "2e", 0, 0.5, 0.5], ["Ga", "1c", 0.5, 0.5, 0], ["C", "1b", 0, 0, 0.5]], "relaxed_in": "r²SCAN", "starting_structure": "a calculated one, made by putting other elements into a structure from the Materials Project or the Crystallography Open Database and relaxing it with the learned potential PET-OMat"}, "ground_state": {"method": "r²SCAN", "program": "dft", "energy_above_hull_meV_per_atom": 11, "magnetic_order": "antiferromagnetic"}, "notes_on_the_results": {"notes": ["With 2% less and more volume (steps of 0.02 in ln V), and the shape and atoms relaxed, in the same magnetic order, the pressure changes by +3.02 and −2.76 GPa, which is a bulk modulus of 144 GPa. Each 1% of volume changes a by 0.36% and c by 0.27%.", "The integral of the spin density's size, which is 1.61 μB per atom, changes by −1.87% when squeezed and by +1.83% when stretched, so d ln m/d ln V is 0.92.", "The remaining notes are on the crystal's structure and ground state.", "The crystal's relaxation began in space group P4/mbm with 10 atoms in the primitive cell, and ended within 0.03 Å of the higher symmetry of space group P4/mmm.", "In its magnetic order, a distortion strains the crystal by up to 1.9%, which is averaged out in the structure that is given."]}, "run_times": {"this_property": ["r²SCAN relaxation in a fixed cell, 6 runs (20 atoms, 392 k-points, spin-polarised, 1 step): 31 s to 2.1 min each on 16 vCPUs, summing to 7.1 min."]}}